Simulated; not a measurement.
{"step": "CH3CNC* → CH2CNC* + H*", "face": "Rh(111)", "about": "Part of a network of reactions for the thermal atomic layer deposition of Rh on itself. The slab was cut from the crystal at rev-vdW-DF2's lattice (a = 3.811 Å), and is 6.6 Å thick, with its lowest 50% of atoms held. In rev-vdW-DF2's tests of this slab with Cl, CO and an adatom, a finer k-mesh than the energies' moved an energy of adsorption by up to 0.01 eV (0.6%), a wider cell (where the site was the same) by 0.04 eV (2.1%), and more held layers by 0.06 eV (3.0%), where the percentages are of those energies' mean size. The clean slab has no moment in rev-vdW-DF2, but r²SCAN+rVV10 has a magnetic state that is 3 meV an atom lower, which isn't used.", "method": "Plane-wave PAW DFT in our DFT code. rev-vdW-DF2 made the structures and vibrations, from starts that learned potentials proposed, and r²SCAN+rVV10, optB88-vdW and RPBE are single points on those structures. optB88-vdW is close kin to rev-vdW-DF2, so their agreement shows little, and RPBE has no dispersion, so it binds large fragments too weakly. A star marks what is adsorbed. Each fragment is alone in its cell on a clean face, where a film that grows is crowded and rough. Energies are electronic, with no zero-point energy unless they say so. The slab is Rh64, with its lowest 32 atoms held, in a cell of 1.01 nm² by 25 Å, with a dipole correction. Its k-mesh is 2×2 shifted for structures and 3×3 shifted for energies, which are extrapolated from a Gaussian smearing of 0.2 eV. Each energy had a search for lower electronic states. rev-vdW-DF2's also tested for a magnet, and the other methods have spin only where it found one. Wavenumbers are with the slab held still, so by the reduced mass the stretch of a bond to one of its atoms is too low, by up to about half where that atom is much the lighter. Reactants and products are each at their lowest found, and apart, from runs that aren't among those timed here. Atoms count as bonded within 1.22 times the sum of their covalent radii plus 0.1 Å, and hollows of different stacking aren't told apart.", "search": "The learned potential PET-MAD began 18 scans and 40 guesses with the bonds half made, and refined the lowest, which it also tried at 24 other places. Another learned potential climbed from 32 copies of the lowest tops. DFT tried 2 of the lowest paths, and a lower one may exist. Moves between sites and conformers are taken to be faster than the step. One calculator jumped between all these structures, which is the likely cause of any warning on its trajectory's energy.", "known_errors": ["Against 15 barriers of small molecules on Ru, Rh, Ir and NiAl, derived from measurements (three are those of functionals that match molecular beams, one of them RPBE), the mean absolute error was 0.41 eV (46% of the mean size) in rev-vdW-DF2, 0.50 (55%) in r²SCAN+rVV10, 0.35 (39%) in optB88-vdW and 0.16 (18%) in RPBE. On average rev-vdW-DF2 put the 7 from the gas 0.56 eV (77%) too low, the 5 splittings on the surface 0.29 eV (31%) too low and the 3 recombinations 0.28 eV (22%) too high. In rev-vdW-DF2, 29 differences between them of over 0.2 eV (0.87 on average) were 58% off, and 86% had the right sign. So rev-vdW-DF2 missed our pass mark (0.2 eV and 25%, with differences under 50% off and 85% right in sign). RPBE met it. Trends between faces are barely tested. No measured case had a halogen, a precursor or a large ligand, or was on Mo or a silicide.", "A random 162 steps were searched again on PET-MAD alone, about three times as hard and from another seed. In rev-vdW-DF2 its top was over 0.1 eV lower (about 14% of a typical barrier) in 24, and that much higher in 11. Only 10 of the lower ones were converged saddles that lead to the products, and those were at most 0.5 eV lower.", "As a test of the program alone, VASP made r²SCAN+rVV10 single points on the same structures for 1099 steps of smaller fragments without spin. Its barriers differed from our DFT code's by a mean 0.004 eV (0.6% of their mean size), and by at most 0.03."], "outcome": "The top is a saddle that was converged on DFT's forces, with a negative curvature along its mode. DFT relaxations from its two sides gave the structures before and after it. Those could stop at 0.05 eV/Å, so either may be a shelf and no true minimum.", "top_above_the_reactants_eV": {"rev-vdW-DF2": 0.57, "r²SCAN+rVV10": 0.48, "optB88-vdW": 0.74, "RPBE": 0.91, "range": "0.43 eV, 64% of their mean size (0.26 eV without RPBE)"}, "reaction_energy_eV": {"rev-vdW-DF2": -0.05, "r²SCAN+rVV10": -0.18, "optB88-vdW": 0.1, "RPBE": 0.3, "range": "0.48 eV, 305% of their mean size (0.28 eV without RPBE)", "signs": "differ"}, "rates": {"about": "By transition-state theory, at kT/h over the highest in free energy of the top and the two sides, with no tunnelling, diffusion or count of equivalent paths. Where two fragments meet, a constant is per site, and is to be multiplied by both coverages. The adsorbate's atoms vibrate harmonically on a rigid slab, with imaginary modes and those under 50 cm⁻¹ raised to that, which understates the entropy of what is loosely bound.", "°C": [200, 300, 400], "forward": {"rev-vdW-DF2_zero_point_change_to_the_top_eV": -0.14, "rev-vdW-DF2_prefactor_over_the_top_at_300_°C_per_s": "5.8e+11", "log10_rate_constant_per_s": {"rev-vdW-DF2": [7.1, 7.9, 8.5], "r²SCAN+rVV10": [8.0, 8.7, 9.2], "optB88-vdW": [5.3, 6.5, 7.3], "RPBE": [3.5, 5.0, 6.0], "range": [4.5, 3.7, 3.2], "range_without_RPBE": [2.7, 2.2, 1.9]}}, "backward": {"rev-vdW-DF2_zero_point_change_to_the_top_eV": 0.0, "rev-vdW-DF2_prefactor_over_the_top_at_300_°C_per_s": "1.5e+13", "log10_rate_constant_per_s": {"rev-vdW-DF2": [6.4, 7.7, 8.5], "r²SCAN+rVV10": [6.0, 7.3, 8.2], "optB88-vdW": [6.3, 7.5, 8.4], "RPBE": [6.7, 7.9, 8.7], "range": [0.7, 0.6, 0.5], "range_without_RPBE": [0.4, 0.4, 0.3]}}}, "in_rev-vdW-DF2": {"apart": {"CH3CNC*": "C to 3 Rh; C to 1 Rh", "CH2CNC*": "C to 3 Rh; N to 1 Rh; C to 2 Rh; C to 1 Rh", "H*": "H to 3 Rh"}, "along_the_path": {"before": {"eV_against_the_top_on_the_structures_mesh": -0.57, "parting_C4–H6_Å": 1.09, "bonded": "C to 3 Rh; C to 1 Rh"}, "top": {"eV_against_the_top_on_the_structures_mesh": 0.0, "parting_C4–H6_Å": 1.54, "bonded": "C to 3 Rh (×2); N to 1 Rh; C to 1 Rh; H to 1 Rh"}, "after": {"eV_against_the_top_on_the_structures_mesh": -0.62, "parting_C4–H6_Å": 2.61, "bonded": "C to 3 Rh; N to 1 Rh; C to 2 Rh; C to 1 Rh; H to 3 Rh"}}, "at_the_top": {"bonds_to_the_slab_Å": {"C1–Rh(s)": [1.95, 2.01, 2.08], "N2–Rh(s)": [2.23], "C3–Rh(s)": [2.02, 2.23, 2.52], "C4–Rh(s)": [2.23], "H6–Rh(s)": [1.61]}, "own_bonds_Å": {"C1–N2": 1.35, "N2–C3": 1.4, "C3–C4": 1.47, "C4–H5": 1.1, "C4–H7": 1.09}, "bader_charge_e": -0.51, "bader_charges_e": {"C1": 0.18, "N2": -0.99, "C3": 0.22, "C4": -0.08, "H5": 0.07, "H6": 0.03, "H7": 0.07}, "work_function_eV": {"clean": 5.43, "with_it": 5.12}, "d_band_centre_of_the_bonded_atoms_when_clean_eV": -1.77, "largest_move_of_a_slab_atom_Å": 0.19, "wavenumbers_cm-1": "840i 180 207 224 274 369 388 438 489 532 580 814 911 1083 1095 1116 1169 1386 1919 2960 3051", "structure_Å": "C1 0.00 0.00 1.24; N2 -1.02 -0.27 2.08; C3 -2.28 0.16 1.64; C4 -3.47 -0.42 2.28; H5 -3.22 -1.19 3.03; H6 -4.45 -1.43 1.65; H7 -4.19 0.31 2.66; Rh(s) -1.32 -1.02 0.00; Rh(s) 1.42 -0.91 0.15; Rh(s) 0.08 1.53 0.03; Rh(s) -4.03 -0.92 0.18; Rh(s) -2.62 1.44 0.11"}}, "run_times": ["a search for a fragment's poses with the learned potential PET-MAD (71 atoms): 370 s on 16 vCPUs (AMD EPYC).", "a search for a step's saddles with the learned potential PET-MAD (71 atoms): 402 s on 16 vCPUs (AMD EPYC).", "rev-vdW-DF2 search for a saddle and its ends in our DFT code, with the learned potential PET-MAD choosing the steps (71 atoms): 758 s on 16 vCPUs (AMD EPYC).", "rev-vdW-DF2 relaxation of a slab in our DFT code (64 atoms): 27 s on 16 vCPUs (AMD EPYC).", "rev-vdW-DF2 single point on a slab in our DFT code, with a search for lower electronic states, 3 runs (64 to 71 atoms): 18 to 377 s each on 16 vCPUs (AMD EPYC).", "r²SCAN+rVV10 single point on a slab in our DFT code, with a search for lower electronic states, 2 runs (64 to 71 atoms): 101 to 538 s each on 16 vCPUs (AMD EPYC, Intel Xeon).", "optB88-vdW single point on a slab in our DFT code, with a search for lower electronic states, 2 runs (64 to 71 atoms): 40 to 58 s each on 16 vCPUs (AMD EPYC).", "RPBE single point on a slab in our DFT code, with a search for lower electronic states, 2 runs (64 to 71 atoms): 29 to 51 s each on 16 vCPUs (AMD EPYC).", "searches for saddles and their ends with a learned potential, and not DFT (71 atoms): 14 s on one shared H100.", "rev-vdW-DF2 force constants of an adsorbate by finite differences in our DFT code, 2 runs (71 atoms): 707 to 955 s each on 16 vCPUs (Intel Xeon)."]}